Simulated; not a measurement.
{"formula": "Nb4AlGeC2", "space_group": "P-6m2", "property": "plasma frequency and Fermi velocity", "method": {"name": "r²SCAN", "program": "The DFT code and BoltzTraP2 26.3.1", "known_error": "In our tests on 28 metals, its plasma frequencies missed the measured ones by 13% in the median and were mostly too high, most of all in the magnets Fe and FeSn, at 1.7 and 2.6 times the measured."}, "notes": ["BoltzTraP2 interpolated the bands from 144 irreducible k-points. The sums over the Fermi surface are at 300 K, without spin–orbit coupling. The plasma frequency is Drude's, unscreened. All electrons are taken to have one mean free path λ, which isn't calculated. Correlations that make electrons heavier are left out."], "structure": {"cell": {"a": 3.179, "c": 13.22}, "sites": [["Nb", "2g", 0, 0, 0.3489], ["Nb", "2h", "1/3", "2/3", 0.1663], ["Al", "1a", 0, 0, 0], ["Ge", "1d", "1/3", "2/3", 0.5], ["C", "2i", "2/3", "1/3", 0.2568]], "relaxed_in": "r²SCAN", "starting_structure": "a calculated one from the Open Quantum Materials Database"}, "values": {"plasma_frequency_eV": 4.12, "rms_fermi_velocity_1e5_m_per_s": 5.65, "resistivity_times_mean_free_path_1e-16_ohm_m2": 17.5, "lowest_plasma_frequency_eV": 1.87, "highest_plasma_frequency_eV": 4.86, "resistivity_times_mean_free_path_along_best_axis_1e-16_ohm_m2": 12.7, "resistivity_times_mean_free_path_along_worst_axis_1e-16_ohm_m2": 70.5}, "ground_state": {"method": "r²SCAN", "program": "dft", "energy_above_hull_meV_per_atom": 46, "magnetic_order": "none"}, "notes_on_the_results": {"notes": ["The plasma frequency is 4.86 eV in the ab plane and 1.87 along c, with a root mean square of 4.12. On their own k-mesh, these sums have 0.29 states per eV and atom at the Fermi level.", "The resistivity times λ is 12.7 × 10⁻¹⁶ Ω m² in the ab plane and 70.5 along c, with a harmonic mean of 17.5."]}, "run_times": {"this_property": ["r²SCAN single point with band energies, 2 runs (8 atoms, 432 k-points): 17 s (bands at 81 k-points) and 18 s (bands at 144 k-points) on 4 vCPUs (AMD EPYC).", "r²SCAN single point with band energies (8 atoms, 432 k-points, bands at 320 k-points): 10 s on 16 vCPUs (AMD EPYC).", "BoltzTraP2, band interpolation and Boltzmann transport, 2 runs (8 atoms, 5 bands): 6 s (81 irreducible k-points) and 6 s (144 irreducible k-points) on 4 vCPUs (Intel Xeon).", "Together these used 5.8 vCPU-minutes."]}}